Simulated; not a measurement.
{"formula": "Cs2Ag2TiSe4", "space_group": "C222", "property": "orbital make-up of the electronic states", "method": {"name": "r²SCAN+rVV10, with Löwdin's projections of the states", "program": "our DFT code", "known_error": "In our tests on 61 crystals, our DFT code and VASP agreed within 0.05 eV on a centre and 1 point on a share nine times in ten, but another choice of orbitals often changes a share by 10 to 60% of itself, and typically moves a centre by 0.1 eV, or by 0.3 for an early metal's d and 0.7 for a metal's p."}, "notes": ["Our DFT code projects the states on free atoms' orbitals, made orthogonal by Löwdin's method, and our own script averages over energy, so counts and shares are approximate.", "A shell's centre is the mean energy of the middle 80% of its filled states, over all its element's atoms, and its marks are the means around their 10% and 90% points. Its count includes its share of the bonds, so a formally empty shell has one too.", "Energies are from the valence-band top, and states are counted down to −12 eV, or −17 for Cs 5p, Ti 3d and Se 4p. A shell may have gaps between its marks, so its centre is a mean and needn't be a level. Weight in a distant band can pull a mark far out, and the centre too.", "The shares of the highest filled and the lowest empty state are means over any states that are degenerate with them. Those within 0.3 eV can differ, since a flatter band nearby can outweigh that state.", "The rest of the states lies in shells that aren't named, such as most elements' outer s, or in no orbital, as between the atoms. Most metals' empty p shells aren't projected on, so their neighbours' counts and shares take in part of that weight.", "The empty d shell of Cs isn't projected on, so the other atoms' shares take in part of that weight.", "These states are calculated without spin–orbit coupling, which would split Cs 5p and Se 4p.", "The remaining notes are on the crystal's structure and ground state.", "r²SCAN+rVV10 puts Cu's and Ag's filled d levels too high, so such a compound's gap is typically 0.6 to 1.1 eV too narrow, and can close."], "structure": {"cell": {"a": 6.208, "b": 14.115, "c": 6.177}, "sites": [["Cs", "4k", 0.25, 0.25, 0.2724], ["Ag", "2a", 0, 0, 0], ["Ag", "2c", 0.5, 0, 0.5], ["Ti", "2b", 0, 0.5, 0], ["Se", "8l", 0.2221, 0.3968, 0.7797]], "relaxed_in": "r²SCAN+rVV10", "starting_structure": "a calculated one, made by putting other elements into a structure from the Materials Project or the Crystallography Open Database and relaxing it with the learned potential PET-OMat"}, "values": {"filled_shells": {"Cs 5p": {"electrons_per_atom": 6.0, "centre_eV": -8.51, "lower_mark_eV": -8.8, "upper_mark_eV": -8.2}, "Ag 4d": {"electrons_per_atom": 9.8, "centre_eV": -3.67, "lower_mark_eV": -4.5, "upper_mark_eV": -1.7}, "Ti 3d": {"electrons_per_atom": 2.8, "centre_eV": -2.18, "lower_mark_eV": null, "upper_mark_eV": -1.2}, "Se 4p": {"electrons_per_atom": 4.9, "centre_eV": -2.31, "lower_mark_eV": -4.4, "upper_mark_eV": -0.6}}, "shares_within_0.3_eV_of_the_valence_band_top_percent": {"Se 4p": 75, "Ag 4d": 21, "Ti 3d": 1, "the rest": 3}, "shares_within_0.3_eV_of_the_conduction_band_bottom_percent": {"Ti 3d": 66, "Se 4p": 16, "Ag 4d": 1, "the rest": 16}, "shares_of_the_highest_filled_state_percent": {"Se 4p": 75, "Ag 4d": 23, "the rest": 2}, "shares_of_the_lowest_empty_state_percent": {"Ti 3d": 61, "Se 4p": 14, "the rest": 24}}, "ground_state": {"method": "r²SCAN+rVV10", "program": "our DFT code", "energy_above_hull_meV_per_atom": 0, "magnetic_order": "none"}, "notes_on_the_results": {"notes": ["Part of Ti 3d lies far down, among the s bands, which pull its lower mark down to −6.1 eV, so that isn't given as a value.", "The highest energy at which Cs 5p holds most of the states is −8.20 eV, and the next band begins 3.35 eV above that."]}, "run_times": {"this_property": ["Our DFT code, r²SCAN+rVV10 single point with density of states (9 atoms, 100 k-points, 900-point k-mesh for the density of states): 27 s on 16 vCPUs (AMD EPYC)."]}}